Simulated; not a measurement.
{"formula": "La2Ir4AgGe3", "space_group": "P-4m2", "property": "relaxed structure and formation energy", "method": {"name": "r²SCAN", "program": "our DFT code", "known_error": "On alloys and other crystals with few anions or none in our tests, it missed measured formation enthalpies by 0.05 eV per atom and volumes by 1.5% on average. Its competing phases and elements may have used any of our builds. Put on one zero, their energies agreed within 0.13 meV per atom in nine of ten, but about one magnetic run in fifty ended in another state."}, "notes": ["A learned potential took the relaxation's first steps, and DFT finished it. No distortion of lower symmetry was looked for, except any that an order of spins or orbitals brings, so the crystal may be unstable against one.", "The values with spin–orbit coupling rest on a further run, with no atom moved. All the others leave it out. In our tests on six compounds, our DFT code and VASP differed by 0.01 eV per atom on average in the coupling's effect on the formation energy.", "The hull is built from a list of measured and predicted phases of these elements, in the same method. Most of those were relaxed by a learned potential and then loosely by DFT, which in a few left the potential's cell as it was.", "In our tests the cohesive energies of 22 transition metals missed by 0.4 eV per atom on average, and a compound carries its elements' errors in proportion.", "The states at the Fermi level are averaged over about 0.1 eV.", "A label such as Ir1 counts that element's sites, in the structure's order.", "The formation energy is relative to double hcp La, fcc Ir, fcc Ag and diamond Ge.", "Our list of phases has no other structure of this formula, so none was compared."], "structure": {"cell": {"a": 4.228, "c": 10.66}, "sites": [["La", "2g", 0, 0.5, 0.2519], ["Ir", "1a", 0, 0, 0], ["Ir", "1b", 0.5, 0.5, 0], ["Ir", "2g", 0, 0.5, 0.6481], ["Ag", "1c", 0.5, 0.5, 0.5], ["Ge", "1d", 0, 0, 0.5], ["Ge", "2g", 0, 0.5, 0.8767]], "relaxed_in": "r²SCAN", "before_relaxation": {"source": "a calculated one from the Alexandria database", "space_group": "P-4m2", "cell": {"a": 4.234, "c": 10.837}, "sites": [["La", "2g", 0, 0.5, 0.2508], ["Ir", "1a", 0, 0, 0], ["Ir", "1b", 0.5, 0.5, 0], ["Ir", "2g", 0, 0.5, 0.6499], ["Ag", "1c", 0.5, 0.5, 0.5], ["Ge", "1d", 0, 0, 0.5], ["Ge", "2g", 0, 0.5, 0.8765]]}}, "values": {"formation_energy_eV_per_atom": -0.695, "energy_above_hull_meV_per_atom": 88, "cohesive_energy_eV_per_atom": 5.78, "band_gap_eV": 0.0, "states_at_fermi_level_per_eV_per_atom": 0.48, "unenhanced_sommerfeld_coefficient_mJ_per_K2_per_mol_of_atoms": 1.12, "density_g_per_cm3": 11.96, "volume_Å3_per_atom": 19.06, "magnetic_order": "none", "formation_energy_with_spin_orbit_eV_per_atom": -0.679, "band_gap_with_spin_orbit_eV": 0.0, "states_at_fermi_level_with_spin_orbit_per_eV_per_atom": 0.49, "dimensions_of_bonding": 3, "is_polar": false, "nearest_neighbours_Å": {"Ir–Ge": 2.44, "Ir–Ag": 2.64, "La–Ir": 3.17}, "neighbours": {"La": "8 Ir (4 at 3.17 and 4 at 3.42 Å), 6 Ge (4 at 3.29 and 2 at 3.39 Å) and 2 Ag at 3.39 Å [1 more Ge at 4.00 Å]", "Ir1 and Ir2": "4 Ge at 2.49 Å, 4 Ir at 2.99 Å and 4 La at 3.42 Å", "Ir3": "3 Ge (1 at 2.44 and 2 at 2.64 Å), 2 Ag at 2.64 Å and 4 La at 3.17 Å", "Ag": "4 Ir at 2.64 Å, 4 Ge at 2.99 Å and 4 La at 3.39 Å [distorted cuboctahedron]", "Ge1": "4 Ir at 2.64 Å, 4 Ag at 2.99 Å and 4 La at 3.39 Å [distorted cuboctahedron]", "Ge2": "5 Ir (1 at 2.44 and 4 at 2.49 Å) and 4 La at 3.29 Å"}, "shortest_distances_of_other_pairs_Å": {"Ge–Ge": 3.98}, "lowest_mixture_of_other_formulas": [{"formula": "LaIr2Ge2", "space_group": "P4/nmm", "share_of_atoms": 0.5, "formation_energy_eV_per_atom": -0.869, "structure_is_from": "the Materials Project"}, {"formula": "LaIr2Ge", "space_group": "I4_1/amd", "share_of_atoms": 0.4, "formation_energy_eV_per_atom": -0.871, "structure_is_by_analogy": true}, {"formula": "Ag", "share_of_atoms": 0.1}], "energy_above_that_mixture_meV_per_atom": 88}, "notes_on_the_results": {"notes": ["No lower state came from starting with parallel or opposed spins."]}, "run_times": {"relaxation_and_ground_state": ["The learned potential PET-MAD, first guess at the structure, which DFT may not use (10 atoms): 14 s on 4 vCPUs (AMD EPYC).", "Our DFT code, r²SCAN single point, 8 runs (10 atoms): from 12 s (196 k-points, light settings) to 36 s (196 k-points, spin-polarised, light settings) on 4 vCPUs (Intel Xeon), summing to 2.6 min.", "Our DFT code, r²SCAN single point, 4 runs (20 atoms, spin-polarised, light settings): from 36 s (98 k-points) to 82 s (108 k-points) on 16 vCPUs (Intel Xeon), summing to 3.6 min.", "Our DFT code, r²SCAN relaxation (10 atoms, 196 k-points, 5 steps): 30 s on 4 vCPUs (Intel Xeon).", "Our DFT code, r²SCAN single point with band energies (10 atoms, 256 k-points, bands at 115 k-points): 28 s on 16 vCPUs (Intel Xeon).", "Our DFT code, r²SCAN single point with density of states (10 atoms, 147 k-points, 1,176-point k-mesh for the density of states): 36 s on 4 vCPUs (Intel Xeon).", "Our DFT code, r²SCAN+SOC single point with density of states (10 atoms, 147 k-points, 1,176-point k-mesh for the density of states): 1.7 min on 16 vCPUs (Intel Xeon).", "Together these used 1.8 vCPU-hours."]}}